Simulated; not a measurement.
{"formula": "ZrCo2Pt", "space_group": "P4/mmm", "property": "relaxed structure and formation energy", "method": {"name": "r²SCAN", "program": "dft", "known_error": "On magnetic metals in our tests, it missed measured formation enthalpies by 0.08 eV per atom and volumes by 2% on average. Its competing phases and elements may have used any of our builds. Put on one zero, their energies agreed within 0.13 meV per atom in nine of ten, but about one magnetic run in fifty ended in another state."}, "notes": ["A learned potential took the relaxation's first steps, and DFT finished it. No distortion of lower symmetry was looked for, except any that an order of spins or orbitals brings, so the crystal may be unstable against one.", "The values with spin–orbit coupling rest on a further run, with no atom moved and the spins started along c. All the others leave it out.", "The hull is built from a list of measured and predicted phases of these elements, in the same method. Most of those were relaxed by a learned potential and then loosely by DFT, which in a few left the potential's cell as it was.", "In our tests the cohesive energies of 22 transition metals missed by 0.4 eV per atom on average, and a compound carries its elements' errors in proportion.", "The states at the Fermi level are averaged over about 0.1 eV.", "The formation energy is relative to ω-Zr (lower in r²SCAN than its usual form), ferromagnetic fcc Co (lower in r²SCAN than its usual form) and fcc Pt.", "Our list of phases has no other structure of this formula, so none was compared.", "r²SCAN puts the magnetic metals Cr, Fe and Co too low in energy beside many of their compounds, so one that has been made can seem unstable, most of all where that element is among its competing phases. In our tests, the formation energies of CoSb, Co₂P, Zr₂Co, HfCo₂, FeGe, FeSi and Cr₃Si lay about 0.1 to 0.2 eV per atom above measured ones, but those of Pt's alloys with Cr or Fe (CrPt₃, FePt, FePt₃ and Fe₃Pt) lay about as far below.", "r²SCAN can give a metal moments that are too large, or that the real one lacks, and can choose the wrong order."], "structure": {"cell": {"a": 3.844, "c": 3.86}, "sites": [["Zr", "1a", 0, 0, 0], ["Co", "2e", 0, 0.5, 0.5], ["Pt", "1c", 0.5, 0.5, 0]], "relaxed_in": "r²SCAN", "before_relaxation": {"source": "a calculated one from the Alexandria database", "space_group": "P4/mmm", "cell": {"a": 3.9, "c": 3.726}, "sites": [["Zr", "1a", 0, 0, 0], ["Co", "2e", 0, 0.5, 0.5], ["Pt", "1c", 0.5, 0.5, 0]]}}, "values": {"formation_energy_eV_per_atom": -0.452, "energy_above_hull_meV_per_atom": 151, "cohesive_energy_eV_per_atom": 5.66, "band_gap_eV": 0.0, "states_at_fermi_level_per_eV_per_atom": 0.53, "unenhanced_sommerfeld_coefficient_mJ_per_K2_per_mol_of_atoms": 1.25, "density_g_per_cm3": 11.77, "volume_Å3_per_atom": 14.26, "magnetic_order": "ferromagnetic", "kind_of_order_is_decided_in_this_method": true, "net_moment_μB_per_formula_unit": 1.8, "formation_energy_with_spin_orbit_eV_per_atom": -0.447, "band_gap_with_spin_orbit_eV": 0.0, "states_at_fermi_level_with_spin_orbit_per_eV_per_atom": 0.5, "dimensions_of_bonding": 3, "is_polar": false, "nearest_neighbours_Å": {"Co–Co": 2.72, "Zr–Pt": 2.72}, "neighbours": {"Zr": "4 Pt at 2.72 Å and 8 Co at 2.72 Å [cuboctahedron]", "Co": "4 Co at 2.72 Å, 4 Zr at 2.72 Å and 4 Pt at 2.72 Å [cuboctahedron]", "Pt": "4 Zr at 2.72 Å and 8 Co at 2.72 Å [cuboctahedron]"}, "shortest_distances_of_other_pairs_Å": {"Zr–Zr": 3.84, "Pt–Pt": 3.84}, "lowest_mixture_of_other_formulas": [{"formula": "ZrPt", "space_group": "Cmcm", "share_of_atoms": 0.5, "formation_energy_eV_per_atom": -1.207, "structure_is_from": "the Materials Project"}, {"formula": "Co", "share_of_atoms": 0.5}], "energy_above_that_mixture_meV_per_atom": 151}, "run_times": {"relaxation_and_ground_state": ["The learned potential PET-OMat, first guess at the structure, which DFT may not use (4 atoms): 8 s on 4 vCPUs (AMD EPYC).", "r²SCAN single point, 16 runs: from 7 s (4 atoms, 150 k-points, spin-polarised) to 56 s (16 atoms, 192 k-points, spin-polarised, light settings) on 4 vCPUs (Intel Xeon), summing to 7.3 min.", "r²SCAN single point (16 atoms, 864 k-points, spin-polarised): 62 s on 16 vCPUs (Intel Xeon).", "r²SCAN relaxation (4 atoms, 640 k-points, spin-polarised, 6 steps): 25 s on 4 vCPUs (Intel Xeon).", "r²SCAN relaxation, 4 runs (spin-polarised): from 11 s (4 atoms, 3,456 k-points, 5 steps) to 24 s (16 atoms, 196 k-points, 5 steps) on 16 vCPUs, summing to 68 s.", "r²SCAN single point (4 atoms, 686 k-points, spin-polarised, light settings): 25 s on 4 vCPUs (Intel Xeon).", "r²SCAN single point with band energies (4 atoms, 3,456 k-points, bands at 333 k-points, spin-polarised): 22 s on 16 vCPUs (Intel Xeon).", "r²SCAN single point with density of states (4 atoms, 2,662 k-points, spin-polarised): 49 s on 4 vCPUs (Intel Xeon).", "r²SCAN+SOC single point with density of states (4 atoms, 2,662 k-points): 45 s on 16 vCPUs (Intel Xeon).", "Together these used 89 vCPU-minutes."]}}